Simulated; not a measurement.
{"material": "amorphous SiO₂/largely crystalline HfO₂ with an oxide layer of 75% Y and 25% P", "family": "dipole layers between amorphous silica and largely crystalline hafnia", "design": {"dopant": "P", "codopant": "Y", "share": 75}, "added_cations_1e14_per_cm2": {"P": 1.81, "Y": 5.44}, "method": "Learned potentials made this structure. NEP89 quenched the two films, and PET-MAD relaxed them, and then, with every mass set to 25 u, melted the middle of the stack at 5000 K, held it at 3200 K for 4.5 ps, cooled it to 1400 K in 9 ps and then to 100 K, and relaxed it. r²SCAN at 500 eV (PAW, Γ point, dipole correction) then relaxed it for up to 12 steps, towards 0.12 eV/Å. Atoms tagged 0 stayed where the potentials put them, and those tagged 2 moved as one body. The undoped stacks' and crystalline oxides' values were calculated beforehand in the DFT code, with the same PAW files. A threshold shift is the vacuum step of a blank, which is the same stack with a layer of HfO₂, less this stack's. In trials with P alone, no chain of bonds joined the silica to the hafnia in 3 of 16 cells. The shift of such a cell is that of two separate faces with the oxide between them, and not of a bonded gate stack.", "check_against_measurements": "This method missed its check: for six elements, differences between mean shifts were 0.32 V off, where 0.25 was allowed and predicting no change gives 0.44. That supports a large change's direction, and not its size. The other quantities are unchecked. No measured shift was compared for P. Measured with Y alone, in other stacks: −0.14 V for 0.1 nm of its oxide, and −0.22 V for 0.7 nm (Zheng et al., IEEE Transactions on Electron Devices, 2022).", "limits": "There is no silicon channel, gate metal or fixed charge, and the layer was put at the interface by hand. The potentials have no explicit long-range electrostatics. PET-MAD's energies favour large dipoles more than r²SCAN's do, so it probably exaggerates differences between layers. The slab's free faces can set its gap. The melt's height is fixed by an assumed volume for each oxide, which the added thickness mostly repeats.", "note": "This is one small glass. Its step scatters from glass to glass by 0.6 to 1.2 V, depending on the layer, so only the mean of many is a prediction. A state's shares are as the DFT code divides it among the atoms, and another division would give other shares.", "zero_of_the_shifts": "The blank only adds HfO₂ to HfO₂, which should shift nothing, yet its vacuum step lies 0.26 ± 0.05 V from that of the stack with no layer, for an unknown cause. So the zero of these shifts is unsure by about that much, and those from the blank were mostly more negative than the measured ones.", "threshold_shift_of_all_cells_V": {"mean": -0.339, "standard_error": 0.076, "cells": 128, "mean_from_the_stack_with_no_layer": -0.074}, "r2SCAN": {"vacuum_step_hafnia_less_silica_eV": -1.949, "slab_gap_eV": 4.336, "highest_filled_state_shares": {"Si": 0.03, "O": 0.95, "Hf": 0.0, "Y": 0.02, "P": 0.0}, "lowest_empty_state_shares": {"Si": 0.0, "O": 0.4, "Hf": 0.6, "Y": 0.0, "P": 0.0}, "threshold_shift_V": -0.026, "largest_force_left_eV_per_angstrom": 0.377, "dopants": {"P": {"effective_coordination_number": 3.94, "oxygen_bond_angstrom": 1.546, "share_of_its_oxygens_on_Si": 0.25, "share_of_its_oxygens_on_Hf": 0.38}, "Y": {"effective_coordination_number": 5.51, "oxygen_bond_angstrom": 2.275, "share_of_its_oxygens_on_Si": 0.46, "share_of_its_oxygens_on_Hf": 0.5}}, "Si_O_Si_bridges": 41, "oxygens_on_one_Si": 14, "O_O_bonds": 0}, "structure_from_the_learned_potentials": {"cell_angstrom": [10.5, 10.5, 30.0], "elements": "Si Si O O O Si O Si Si O O Si O O Si O O O O O O Si O O Si Si Si Si O O O Si O O O O Si O Si O O O O O Si O O O Si O O Si O Si O O Si O O O Si O Si O O O O O Si O Si O O O O Hf O Hf O Hf O O Hf O Hf Hf O O Hf O O O Hf O Hf O Hf O O O Hf O Hf O Hf Hf O Hf O O O O O O O O O O O O Hf O O O O Hf Hf O O Hf O O O Hf Hf Hf O Hf O O Hf O O O Y O O O Y P Y P O Y Y O O O O O Y O O O O O", "tags": "0110110001000111101101101011110110011101111111001001001110100000110001002121111122221222211212122111112211122121112121212212121212222122211122111111111111111111111111", "positions_angstrom": [[5.265, 9.789, 6.482], [7.491, 5.805, 9.585], [5.361, 4.157, 17.14], [4.364, 3.748, 6.887], [8.654, 5.322, 10.696], [1.908, 4.913, 12.594], [2.082, 4.79, 7.538], [4.171, 7.804, 8.496], [0.012, 1.104, 7.209], [4.168, 1.667, 11.907], [4.382, 6.175, 8.215], [0.307, 8.926, 6.218], [2.952, 1.602, 7.692], [4.046, 1.978, 18.497], [8.844, 9.312, 11.189], [6.576, 6.059, 14.718], [5.551, 7.668, 12.686], [5.263, 8.869, 7.86], [7.903, 1.826, 13.009], [9.541, 2.839, 11.063], [6.665, 4.502, 9.008], [3.696, 0.204, 11.406], [1.792, 2.923, 9.444], [0.81, 10.486, 6.321], [8.345, 1.827, 11.43], [8.231, 9.89, 6.454], [2.725, 0.007, 14.121], [5.695, 8.317, 11.124], [1.384, 5.176, 14.131], [2.786, 6.019, 11.888], [0.596, 0.721, 8.707], [7.902, 5.284, 15.282], [3.136, 3.779, 13.024], [3.448, 6.298, 5.846], [4.139, 8.991, 5.556], [7.254, 8.921, 11.316], [4.098, 2.491, 13.267], [7.092, 2.278, 10.562], [2.056, 1.378, 9.025], [2.658, 10.159, 12.568], [9.427, 8.409, 9.976], [8.933, 0.399, 10.98], [6.515, 6.721, 10.537], [7.868, 3.749, 14.771], [9.949, 4.324, 10.6], [5.56, 2.922, 13.852], [1.498, 8.148, 5.426], [10.365, 4.466, 9.014], [2.312, 5.911, 15.232], [6.758, 9.815, 5.796], [2.825, 8.132, 7.637], [6.022, 3.315, 9.941], [8.307, 6.558, 8.307], [2.994, 7.885, 6.029], [4.396, 7.93, 10.085], [2.826, 0.418, 10.064], [7.09, 2.404, 14.291], [8.932, 0.849, 6.846], [9.466, 8.778, 12.558], [9.318, 9.075, 5.528], [3.603, 5.219, 7.107], [0.397, 2.699, 7.099], [4.455, 2.186, 7.494], [5.073, 0.924, 6.657], [5.217, 4.041, 11.098], [0.61, 4.637, 11.689], [5.297, 2.321, 8.893], [10.45, 8.149, 7.636], [1.056, 3.74, 8.207], [5.023, 9.849, 11.35], [9.045, 8.014, 8.465], [8.076, 9.159, 7.887], [2.018, 5.682, 24.514], [3.849, 9.763, 18.814], [9.014, 5.682, 24.51], [9.863, 6.74, 16.677], [2.087, 7.028, 20.252], [3.637, 5.826, 20.554], [0.027, 7.232, 18.643], [7.303, 0.749, 20.453], [9.007, 2.872, 24.57], [2.013, 0.431, 24.52], [0.265, 1.723, 24.148], [0.269, 0.47, 22.564], [8.976, 3.342, 19.328], [9.021, 9.561, 23.05], [9.019, 0.433, 24.522], [0.264, 3.196, 22.762], [3.766, 6.972, 24.146], [7.264, 4.611, 19.118], [8.891, 9.827, 20.937], [5.516, 8.122, 24.573], [7.186, 6.048, 20.436], [5.512, 0.431, 24.506], [9.003, 8.563, 19.264], [7.274, 0.464, 22.564], [2.017, 4.309, 23.043], [9.082, 4.577, 20.933], [1.981, 4.565, 20.885], [5.727, 9.447, 16.958], [7.733, 10.059, 16.349], [5.655, 9.774, 20.763], [9.012, 4.307, 23.044], [7.252, 5.718, 22.564], [0.272, 5.891, 20.366], [3.736, 0.687, 20.4], [3.671, 4.831, 18.71], [5.509, 4.312, 23.047], [2.018, 2.874, 24.571], [3.01, 4.799, 16.362], [2.016, 8.124, 24.572], [8.963, 1.904, 20.815], [5.487, 1.822, 20.645], [7.292, 2.144, 18.843], [7.271, 8.442, 22.761], [1.596, 1.81, 16.65], [5.511, 5.68, 24.525], [9.031, 7.066, 20.684], [3.754, 0.462, 22.559], [2.078, 1.81, 20.311], [5.517, 9.553, 23.043], [5.509, 2.872, 24.571], [5.192, 7.095, 20.19], [3.767, 8.438, 22.753], [9.111, 6.305, 14.709], [3.761, 1.722, 24.14], [5.648, 3.266, 19.163], [3.763, 3.186, 22.745], [7.276, 7.437, 18.926], [7.265, 6.971, 24.148], [0.269, 8.442, 22.751], [0.271, 5.719, 22.559], [7.259, 3.192, 22.752], [0.247, 0.784, 20.455], [0.269, 6.976, 24.142], [2.018, 9.56, 23.045], [3.77, 5.715, 22.562], [5.724, 8.73, 18.995], [7.253, 8.925, 14.852], [0.07, 9.869, 19.084], [7.262, 1.725, 24.142], [9.021, 8.122, 24.574], [5.407, 4.549, 20.852], [9.857, 0.433, 16.373], [7.9, 7.579, 13.25], [7.026, 1.28, 15.477], [1.748, 9.949, 17.002], [3.615, 6.522, 14.541], [1.827, 8.709, 18.898], [4.25, 5.176, 17.264], [3.946, 0.438, 16.865], [0.862, 0.502, 16.253], [10.461, 2.054, 18.852], [4.76, 5.605, 12.41], [5.193, 7.902, 15.16], [1.322, 6.784, 16.165], [8.447, 5.321, 16.829], [4.602, 6.655, 17.181], [3.467, 1.479, 14.417], [7.453, 9.997, 18.746], [1.814, 3.121, 18.559], [3.656, 9.563, 15.042], [2.064, 9.856, 20.874], [8.937, 8.454, 17.019], [1.21, 0.203, 14.73], [0.107, 4.618, 18.797]]}, "structure_after_r2SCAN": {"cell_angstrom": [10.5, 10.5, 30.0], "elements": "Si Si O O O Si O Si Si O O Si O O Si O O O O O O Si O O Si Si Si Si O O O Si O O O O Si O Si O O O O O Si O O O Si O O Si O Si O O Si O O O Si O Si O O O O O Si O Si O O O O Hf O Hf O Hf O O Hf O Hf Hf O O Hf O O O Hf O Hf O Hf O O O Hf O Hf O Hf Hf O Hf O O O O O O O O O O O O Hf O O O O Hf Hf O O Hf O O O Hf Hf Hf O Hf O O Hf O O O Y O O O Y P Y P O Y Y O O O O O Y O O O O O", "tags": "0110110001000111101101101011110110011101111111001001001110100000110001002121111122221222211212122111112211122121112121212212121212222122211122111111111111111111111111", "positions_angstrom": [[5.265, 9.789, 6.482], [7.482, 5.807, 9.58], [5.126, 4.477, 16.672], [4.364, 3.748, 6.887], [8.631, 5.33, 10.686], [1.852, 5.13, 12.418], [2.082, 4.79, 7.538], [4.171, 7.804, 8.496], [0.012, 1.104, 7.209], [3.919, 1.822, 11.764], [4.382, 6.175, 8.215], [0.307, 8.926, 6.218], [2.952, 1.602, 7.692], [3.804, 2.367, 18.009], [8.842, 9.359, 11.131], [6.454, 6.173, 14.615], [5.494, 7.856, 12.588], [5.263, 8.869, 7.86], [7.769, 1.81, 13.001], [9.506, 2.883, 11.149], [6.665, 4.502, 9.008], [3.637, 0.294, 11.344], [1.794, 2.92, 9.45], [0.81, 10.486, 6.321], [8.31, 1.854, 11.449], [8.231, 9.89, 6.454], [2.556, 0.186, 14.016], [5.662, 8.539, 11.084], [1.215, 5.556, 13.863], [2.732, 6.163, 11.61], [0.596, 0.721, 8.707], [7.732, 5.332, 15.192], [3.012, 4.005, 12.937], [3.448, 6.298, 5.846], [4.139, 8.991, 5.556], [7.234, 8.998, 11.114], [3.943, 2.701, 13.087], [7.079, 2.32, 10.568], [2.056, 1.378, 9.025], [2.664, 10.178, 12.505], [9.456, 8.432, 9.96], [8.933, 0.45, 10.98], [6.515, 6.674, 10.587], [7.69, 3.808, 14.646], [9.908, 4.329, 10.572], [5.411, 3.098, 13.638], [1.498, 8.148, 5.426], [10.365, 4.466, 9.014], [2.114, 6.309, 14.951], [6.758, 9.815, 5.796], [2.825, 8.132, 7.637], [6.006, 3.327, 9.92], [8.307, 6.558, 8.307], [2.994, 7.885, 6.029], [4.424, 7.993, 10.084], [2.802, 0.343, 9.987], [6.86, 2.508, 14.156], [8.932, 0.849, 6.846], [9.391, 8.797, 12.513], [9.318, 9.075, 5.528], [3.603, 5.219, 7.107], [0.397, 2.699, 7.099], [4.455, 2.186, 7.494], [5.073, 0.924, 6.657], [5.121, 4.041, 11.029], [0.596, 4.705, 11.56], [5.297, 2.321, 8.893], [10.45, 8.149, 7.636], [1.056, 3.74, 8.207], [5.039, 10.062, 11.269], [9.045, 8.014, 8.465], [8.076, 9.159, 7.887], [1.741, 6.158, 24.053], [3.692, 10.189, 18.337], [8.737, 6.158, 24.05], [9.76, 6.798, 16.581], [1.927, 7.527, 19.728], [3.377, 6.269, 20.102], [-0.136, 7.75, 18.363], [7.06, 1.214, 19.983], [8.73, 3.348, 24.109], [1.736, 0.907, 24.059], [-0.012, 2.199, 23.687], [-0.008, 0.946, 22.104], [8.654, 3.878, 18.69], [8.743, 10.037, 22.59], [8.742, 0.909, 24.061], [-0.013, 3.672, 22.301], [3.489, 7.447, 23.686], [6.88, 5.06, 18.751], [8.625, 10.306, 20.514], [5.238, 8.597, 24.113], [6.916, 6.498, 20.034], [5.234, 0.907, 24.046], [8.779, 8.986, 18.912], [6.997, 0.94, 22.103], [1.74, 4.785, 22.582], [8.888, 5.013, 20.371], [1.691, 5.068, 20.453], [5.645, 9.604, 16.592], [7.66, 10.178, 15.991], [5.408, 10.221, 20.352], [8.734, 4.783, 22.584], [6.975, 6.194, 22.104], [0.071, 6.357, 19.931], [3.45, 1.13, 19.895], [3.503, 5.121, 18.34], [5.232, 4.787, 22.586], [1.741, 3.35, 24.11], [2.743, 5.14, 16.059], [1.739, 8.6, 24.112], [8.681, 2.391, 20.266], [5.206, 2.251, 20.211], [6.988, 2.601, 18.357], [6.993, 8.918, 22.301], [0.83, 2.599, 15.874], [5.234, 6.155, 24.064], [8.794, 7.509, 20.322], [3.477, 0.938, 22.098], [1.809, 2.287, 19.745], [5.24, 10.029, 22.582], [5.231, 3.348, 24.11], [4.973, 7.515, 19.83], [3.49, 8.914, 22.293], [8.958, 6.338, 14.654], [3.484, 2.198, 23.68], [5.334, 3.688, 18.788], [3.486, 3.662, 22.285], [7.059, 7.854, 18.554], [6.988, 7.447, 23.688], [-0.008, 8.918, 22.291], [-0.007, 6.195, 22.099], [6.981, 3.668, 22.291], [-0.03, 1.315, 19.966], [-0.008, 7.451, 23.682], [1.74, 10.036, 22.584], [3.493, 6.191, 22.102], [5.486, 9.119, 18.643], [7.143, 9.09, 14.49], [-0.217, 10.363, 18.639], [6.984, 2.201, 23.682], [8.744, 8.597, 24.113], [5.111, 4.979, 20.472], [9.562, 0.713, 15.904], [7.831, 7.545, 13.089], [6.52, 1.418, 15.339], [1.56, 10.938, 16.769], [3.432, 6.864, 14.265], [1.593, 9.258, 18.363], [4.038, 5.496, 16.889], [4.28, 0.882, 16.38], [0.542, 1.103, 15.797], [10.182, 2.599, 18.348], [4.72, 5.808, 12.074], [5.072, 8.121, 14.903], [1.13, 7.168, 15.915], [8.354, 5.228, 16.72], [4.384, 6.968, 16.861], [3.343, 1.666, 14.264], [7.237, 10.413, 18.324], [1.555, 3.484, 17.853], [3.432, 9.782, 15.02], [1.812, 10.339, 20.384], [8.742, 8.584, 16.7], [0.999, 0.504, 14.383], [-0.078, 5.24, 18.152]]}, "run_times": ["melt and quench of 2 cells with the learned potential PET-MAD, 64 runs (166 atoms): 2,109 to 5,119 s each on 4 vCPUs (AMD EPYC, Intel Xeon).", "r²SCAN relaxation, 128 runs (166 atoms): 110 to 1,414 s each on 16 vCPUs (AMD EPYC, Intel Xeon).", "HSE06 single point, 4 runs (166 atoms): 738 to 1,141 s each on 16 vCPUs (Intel Xeon)."]}